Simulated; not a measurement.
{"formula": "CaGe2O5", "space_group": "C2/c", "property": "elastic stiffness", "method": {"name": "r²SCAN, from the stresses under strains of about 1% with the atoms relaxed, at 0 K", "program": "dft", "known_error": "In our tests of r²SCAN on semiconductors and insulators without moments, the bulk modulus was typically 6% from the measured one (167 crystals), and the shear modulus 4%, mostly too high (57)."}, "notes": ["The constants are the independent ones, in Voigt's notation, with x along a and y in the plane of a and b.", "The remaining notes are on the crystal's structure and ground state.", "A measured crystal that otherwise matches it is reported with a distortion to a lower symmetry, which the calculated one lacks.", "The gap in r²SCAN is typically 20 to 30% too narrow, by our tests."], "values": {"bulk_modulus_GPa": null, "shear_modulus_GPa": null, "young_modulus_GPa": null, "poisson_ratio": null, "elastically_stable": false, "elastic_constants_GPa": {"C11": 207, "C12": 83.5, "C13": 75.9, "C22": 311, "C23": 101, "C33": 284, "C44": 17.0, "C55": 92.0, "C66": 55.7, "C15": 45.7, "C25": 10.2, "C35": -3.6, "C46": 47.6}, "density_g_per_cm3": 4.83}, "measured": ["Measured on CaGe2O5 (phase not stated): density 4.86 g/cm³."], "structure": {"cell": {"a": 6.559, "b": 8.786, "c": 6.887, "beta": 113.22}, "sites": [["Ca", "4e", 0, 0.3291, 0.25], ["Ge", "4a", 0, 0, 0], ["Ge", "4e", 0, 0.685, 0.25], ["O", "4e", 0, 0.0689, 0.25], ["O", "8f", 0.1055, 0.2019, 0.6017], ["O", "8f", 0.1934, 0.44, 0.9266]], "relaxed_in": "r²SCAN", "starting_structure": "a calculated one from the Materials Project"}, "ground_state": {"method": "r²SCAN", "program": "dft", "energy_above_hull_meV_per_atom": 0, "magnetic_order": "none"}, "notes_on_the_results": {"notes": ["The crystal is mechanically unstable, and has no moduli: a strain in the proportions ε₄ = 1, ε₆ = −0.7 lowers its energy."]}, "run_times": {"this_property": ["r²SCAN relaxation in a fixed cell for the elastic constants, 9 runs (16 atoms, 96 k-points): from 5 s (2 steps) to 54 s (6 steps) on 16 vCPUs, summing to 5.2 min."]}}